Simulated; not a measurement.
{"fragment": "TaF2", "formula": "TaF2", "face": "TaSi₂(10-12)", "about": "Part of a network of reactions for the thermal atomic layer deposition of TaSi2 on itself. The slab was cut from the crystal at rev-vdW-DF2's lattice (a = 4.800, c = 6.586 Å), and is 7.6 Å thick, with its lowest 52% of atoms held and Si outermost. In rev-vdW-DF2 it had the lowest surface energy of 24 endings of 6 low-index faces that aren't polar, each in its smallest cell, at chemical potentials midway between those of the film's equilibria with its two neighbouring solids. In rev-vdW-DF2's tests of this slab with Cl, CO and an adatom, a finer k-mesh than the energies' moved an energy of adsorption by up to 0.009 eV (0.6%), a wider cell (where the site was the same) by 0.01 eV (0.7%), and more held layers by 0.06 eV (3.8%), where the percentages are of those energies' mean size.", "method": "Plane-wave PAW DFT. rev-vdW-DF2 made the structures and vibrations, from starts that learned potentials proposed, and r²SCAN+rVV10, optB88-vdW and RPBE are single points on those structures. optB88-vdW is close kin to rev-vdW-DF2, so their agreement shows little, and RPBE has no dispersion, so it binds large fragments too weakly. A star marks what is adsorbed. Each fragment is alone in its cell on a clean face, where a film that grows is crowded and rough. Energies are electronic, with no zero-point energy unless they say so. The slab is Ta27Si60, with its lowest 45 atoms held, in a cell of 1.53 nm² by 22.5 Å, with a dipole correction. Its k-mesh is 2×2 shifted for structures and 3×3 shifted for energies, which are extrapolated from a Gaussian smearing of 0.2 eV. Each energy had a search for lower electronic states. rev-vdW-DF2's also tested for a magnet, and the other methods have spin only where it found one. Free molecules and solids were relaxed in rev-vdW-DF2 too, in cells and meshes of their own, and each method has one cutoff for them and the slab. Atoms count as bonded within 1.22 times the sum of their covalent radii plus 0.1 Å, and hollows of different stacking aren't told apart. Wavenumbers are with the slab held still, so by the reduced mass the stretch of a bond to one of its atoms is too low, by up to about half where that atom is much the lighter.", "search": "The learned potential PET-MAD relaxed 112 starts, which were made by docking it at random sites. It then tried 64 changes to the lowest. Another learned potential relaxed 144 more starts. DFT relaxed 5 of the proposed structures.", "known_errors": ["Against 9 binding energies of H, O and small molecules on Ru, Rh and Ir, derived from measurements, the mean absolute error was 0.33 eV (29% of the mean size) in rev-vdW-DF2, 0.49 (43%) in r²SCAN+rVV10, 0.33 (29%) in optB88-vdW and 0.29 (25%) in RPBE. In rev-vdW-DF2, all of them were too strong. RPBE's error is mostly that of NH₃ and two alkanes, which it binds too weakly or not at all. In rev-vdW-DF2, 7 differences between them of over 0.2 eV (0.61 on average) were 25% off, and 100% had the right sign. So rev-vdW-DF2 missed our pass mark (0.2 eV and 25%, with differences under 50% off and 85% right in sign). Trends between faces are barely tested. No measured case had a halogen, a precursor or a large ligand, or was on Mo or a compound.", "In all 26 whole reactions that were checked against tabulated enthalpies (of metal halides, carbonyls and RuO₄), all four methods put the way from the gaseous precursor to the film too far uphill, by a mean 1.6 to 1.9 eV a molecule (47% to 57% of the mean size). Their spread doesn't show this error, and how it's shared among the steps is unknown.", "A random 75 early fragments were searched again, about three times as hard and from another seed. In rev-vdW-DF2 that found a state over 0.1 eV lower (3% of a mean formation energy) in 6 of them, by at most 0.8 eV. The larger ones among them had had about 50 to 65 starts on PET-MAD, where later ones have 112."], "first_starts_that_became_something_else_on_PET-MAD": {"TaF* + F*": 10}, "formation_energy_eV": {"reaction": "Ta(solid) + 2 HF(g) → TaF2* + H2(g)", "rev-vdW-DF2": -2.71, "r²SCAN+rVV10": -2.98, "optB88-vdW": -2.84, "RPBE": -2.5, "range": "0.48 eV, 17% of their mean size (0.27 eV without RPBE)", "signs": "agree"}, "in_rev-vdW-DF2": {"bonded": "Ta to 5 Si and 2 Ta", "bonds_to_the_slab_Å": {"Ta1–Si(s)": [2.6, 2.67, 2.71, 2.77, 3.25], "Ta1–Ta(s)": [3.27, 3.35]}, "own_bonds_Å": {"Ta1–F2": 1.9, "Ta1–F3": 1.9}, "bader_charge_e": 0.44, "bader_charges_e": {"Ta1": 1.76, "F2": -0.66, "F3": -0.65}, "work_function_eV": {"clean": 4.94, "with_it": 5.24}, "d_band_centre_of_the_bonded_atoms_when_clean_eV": 0.62, "largest_move_of_a_slab_atom_Å": 0.18, "wavenumbers_cm-1": "47 81 96 105 123 163 217 582 606", "poses_and_their_eV_above_it_on_the_structures_mesh": [["Ta to 5 Si and 2 Ta", 0.0], ["Ta to 4 Si and 2 Ta; F to 1 Ta", 0.22], ["Ta to 4 Si and 2 Ta; F to 1 Ta", 0.25], ["Ta to 3 Si and 3 Ta; F to 1 Ta", 0.27], ["Ta to 5 Si and 2 Ta; F to 1 Ta", 0.27]], "structure_Å": "Ta1 0.00 0.00 1.07; F2 -0.03 -1.46 2.29; F3 0.32 1.19 2.52; Si(s) -0.25 0.06 -1.59; Ta(s) 0.52 2.63 -0.80; Ta(s) -2.66 -0.92 -0.74; Si(s) 1.58 -1.50 -0.64; Si(s) 2.30 0.89 -0.05; Si(s) -1.12 -2.83 -0.08; Si(s) -1.87 1.50 0.07"}, "run_times": ["a search for a fragment's poses with the learned potential PET-MAD (90 atoms): 473 s on 16 vCPUs (AMD EPYC).", "relaxations with a learned potential, and not DFT (90 atoms): 28 s on one shared H100.", "rev-vdW-DF2 relaxation of a slab, 6 runs (87 to 90 atoms): 36 to 182 s each on 16 vCPUs (AMD EPYC).", "rev-vdW-DF2 single point on a slab, with a search for lower electronic states, 3 runs (87 to 90 atoms): 24 to 414 s each on 16 vCPUs (AMD EPYC).", "r²SCAN+rVV10 single point on a slab, with a search for lower electronic states, 2 runs (87 to 90 atoms): 109 to 238 s each on 16 vCPUs (AMD EPYC).", "optB88-vdW single point on a slab, with a search for lower electronic states, 2 runs (87 to 90 atoms): 45 to 79 s each on 16 vCPUs (AMD EPYC).", "RPBE single point on a slab, with a search for lower electronic states, 2 runs (87 to 90 atoms): 39 to 51 s each on 16 vCPUs (AMD EPYC).", "rev-vdW-DF2 force constants of an adsorbate by finite differences in the DFT code (90 atoms): 498 s on 16 vCPUs (AMD EPYC)."]}